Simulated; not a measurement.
{"material": "amorphous SiO₂/largely crystalline HfO₂ with an oxide layer of 75% Nd and 25% Mo", "family": "dipole layers between amorphous silica and largely crystalline hafnia", "design": {"dopant": "Nd", "codopant": "Mo", "share": 25}, "added_cations_1e14_per_cm2": {"Mo": 1.81, "Nd": 5.44}, "method": "Learned potentials made this structure. NEP89 quenched the two films, and PET-MAD relaxed them, and then, with every mass set to 25 u, melted the middle of the stack at 5000 K, held it at 3200 K for 4.5 ps, cooled it to 1400 K in 9 ps and then to 100 K, and relaxed it. r²SCAN in our DFT code at 500 eV (PAW, Γ point, dipole correction) then relaxed it for up to 12 steps, towards 0.12 eV/Å. Atoms tagged 0 stayed where the potentials put them, and those tagged 2 moved as one body. The undoped stacks' and crystalline oxides' values were calculated beforehand in our DFT code, with the same PAW files. A threshold shift is the vacuum step of a blank, which is the same stack with a layer of HfO₂, less this stack's. The learned potential is poor for open 4f shells, so it melted La in place of Nd, and only the DFT relaxation tells the two apart. There Nd is trivalent, with its 4f electrons held in the core, so their levels are left out of the gap.", "check_against_measurements": "This method missed its check: for six elements, differences between mean shifts were 0.32 V off, where 0.25 was allowed and predicting no change gives 0.44. That supports a large change's direction, and not its size. The other quantities are unchecked. No measured shift was compared for Mo. No measured shift was compared for Nd.", "limits": "There is no silicon channel, gate metal or fixed charge, and the layer was put at the interface by hand. The potentials have no explicit long-range electrostatics. PET-MAD's energies favour large dipoles more than r²SCAN's do, so it probably exaggerates differences between layers. The slab's free faces can set its gap. The melt's height is fixed by an assumed volume for each oxide, which the added thickness mostly repeats.", "note": "This is one small glass. Its step scatters from glass to glass by 0.6 to 1.2 V, depending on the layer, so only the mean of many is a prediction. A state's shares are as our DFT code divides it among the atoms, and another division would give other shares.", "caution": "Some of these results are doubtful; see the notes after them.", "zero_of_the_shifts": "The blank only adds HfO₂ to HfO₂, which should shift nothing, yet its vacuum step lies 0.26 ± 0.05 V from that of the stack with no layer, for an unknown cause. So the zero of these shifts is unsure by about that much, and those from the blank were mostly more negative than the measured ones.", "threshold_shift_of_all_cells_V": {"mean": -0.444, "standard_error": 0.076, "cells": 126, "mean_from_the_stack_with_no_layer": -0.181}, "r2SCAN": {"vacuum_step_hafnia_less_silica_eV": -1.26, "slab_gap_eV": 2.635, "highest_filled_state_shares": {"O": 0.95, "Si": 0.0, "Hf": 0.02, "Mo": 0.0, "Nd": 0.03}, "lowest_empty_state_shares": {"O": 0.4, "Si": 0.0, "Hf": 0.01, "Mo": 0.56, "Nd": 0.02}, "threshold_shift_V": -0.667, "largest_force_left_eV_per_angstrom": 0.085, "dopants": {"Mo": {"effective_coordination_number": 3.94, "oxygen_bond_angstrom": 1.778, "share_of_its_oxygens_on_Si": 0.12, "share_of_its_oxygens_on_Hf": 0.25}, "Nd": {"effective_coordination_number": 5.44, "oxygen_bond_angstrom": 2.421, "share_of_its_oxygens_on_Si": 0.28, "share_of_its_oxygens_on_Hf": 0.66}}, "Si_O_Si_bridges": 44, "oxygens_on_one_Si": 8, "O_O_bonds": 0}, "structure_from_the_learned_potentials": {"cell_angstrom": [10.5, 10.5, 30.0], "elements": "O O O O Si O O Si Si Si O O Si O O O O Si Si O O O O O Si Si O Si O O O O O Si Si Si O Si Si Si Si O O O O O O Si O O O O O O O O O O Si Si Si O O Si O O Si O O O Si O O O O O Hf O O Hf O O O O Hf O O O O O O O Hf O Hf O Hf O O Hf O O Hf Hf Hf Hf O Hf Hf O O Hf O O Hf O O O O O O Hf Hf O Hf O O O O O Hf Hf Hf O O Hf O Hf O O Hf O O O Mo Nd O O O O O O O O O O O O Nd Nd O Mo O Nd Nd Nd O", "tags": "10110100000110001001000101100101011111111000110110010101111011101001000121111222212212211111221112221112111221121212212121112112121222221221122211111111111111111111111", "positions_angstrom": [[3.061, 8.017, 8.933], [8.428, 9.501, 7.518], [1.097, 2.638, 9.806], [0.92, 6.57, 12.73], [6.46, 1.243, 6.041], [8.653, 9.417, 12.281], [7.334, 5.438, 5.758], [0.918, 10.482, 6.556], [5.293, 10.36, 8.286], [8.407, 6.592, 6.217], [3.147, 2.494, 6.124], [0.589, 3.892, 12.225], [7.689, 9.59, 11.019], [2.041, 4.934, 6.095], [6.105, 4.55, 8.008], [6.341, 0.931, 7.634], [5.046, 10.292, 9.859], [0.314, 2.493, 8.368], [7.405, 8.448, 8.213], [1.943, 10.161, 10.145], [0.814, 1.424, 7.278], [8.409, 8.034, 5.386], [5.873, 8.886, 7.825], [4.71, 5.661, 9.738], [0.693, 5.272, 6.962], [4.78, 9.439, 11.211], [6.258, 9.358, 11.868], [3.574, 0.929, 6.17], [9.287, 2.164, 8.761], [5.049, 2.951, 10.116], [3.861, 0.274, 7.645], [3.702, 10.252, 12.086], [2.281, 0.068, 5.657], [1.681, 8.923, 9.12], [1.214, 7.92, 13.56], [10.396, 8.876, 15.994], [10.343, 8.187, 14.486], [0.871, 6.418, 9.791], [8.564, 1.919, 10.178], [10.384, 5.397, 12.251], [2.112, 10.382, 11.757], [7.872, 6.982, 7.709], [10.147, 10.115, 5.607], [5.003, 0.852, 5.371], [4.353, 7.871, 11.089], [0.581, 8.007, 9.888], [0.218, 3.897, 7.627], [6.169, 2.908, 11.336], [1.592, 1.383, 12.103], [9.927, 5.966, 6.191], [1.153, 6.205, 8.19], [1.246, 9.69, 16.314], [7.592, 0.254, 5.381], [1.37, 9.23, 12.607], [3.555, 4.084, 8.135], [7.548, 3.134, 10.49], [2.438, 7.692, 14.574], [5.333, 3.213, 17.421], [0.66, 2.508, 11.389], [6.264, 4.364, 6.376], [3.657, 6.862, 10.007], [7.818, 0.49, 10.218], [10.206, 5.65, 10.61], [4.898, 4.13, 9.049], [9.641, 1.882, 11.412], [6.743, 2.852, 5.927], [3.355, 4.049, 6.509], [2.31, 6.097, 10.489], [0.94, 9.397, 7.759], [4.732, 4.597, 5.821], [8.635, 9.6, 5.908], [7.62, 8.472, 9.832], [4.632, 9.562, 22.813], [8.315, 2.829, 18.717], [8.141, 8.897, 18.613], [7.865, 7.467, 15.77], [10.03, 4.285, 19.295], [7.401, 0.816, 24.573], [2.103, 9.56, 22.607], [0.861, 2.562, 24.195], [7.4, 7.818, 24.585], [3.769, 6.216, 19.029], [7.4, 4.311, 24.579], [4.957, 4.316, 24.622], [7.289, 2.779, 16.889], [4.957, 7.81, 24.624], [4.636, 2.564, 22.808], [8.692, 7.855, 20.954], [8.126, 0.813, 20.871], [8.597, 4.25, 20.977], [0.847, 4.44, 20.789], [6.812, 9.634, 14.73], [6.106, 2.563, 24.202], [9.879, 9.562, 22.816], [4.498, 4.183, 18.936], [5.581, 9.93, 19.726], [7.248, 2.633, 20.435], [4.958, 0.815, 24.624], [7.352, 6.071, 22.624], [6.104, 9.562, 24.205], [8.802, 6.001, 19.011], [3.339, 7.898, 20.974], [7.118, 9.157, 16.708], [0.855, 6.063, 24.198], [2.001, 2.677, 20.497], [1.901, 9.469, 20.421], [0.322, 2.313, 19.505], [3.517, 7.813, 23.093], [6.1, 6.064, 24.205], [2.973, 2.84, 18.761], [0.28, 3.911, 17.334], [8.764, 7.814, 23.106], [2.058, 2.125, 16.185], [7.35, 9.564, 22.62], [7.486, 6.049, 20.521], [4.634, 6.065, 22.805], [10.213, 4.316, 24.626], [6.493, 2.977, 14.838], [2.154, 7.816, 24.571], [7.765, 4.64, 16.68], [9.88, 6.066, 22.812], [2.117, 6.087, 20.45], [7.382, 9.464, 20.41], [2.791, 0.797, 20.835], [3.52, 4.314, 23.09], [6.206, 7.579, 20.484], [3.379, 4.322, 20.899], [2.107, 2.565, 22.607], [5.43, 2.262, 19.859], [2.154, 4.31, 24.564], [4.683, 8.094, 19.321], [3.522, 0.813, 23.09], [8.768, 4.315, 23.105], [10.214, 0.814, 24.624], [9.883, 2.566, 22.812], [0.859, 9.56, 24.197], [0.839, 7.718, 20.706], [8.771, 0.814, 23.102], [2.154, 0.811, 24.561], [6.593, 0.657, 17.128], [9.997, 7.769, 19.144], [2.104, 6.069, 22.611], [10.211, 7.811, 24.629], [7.356, 2.569, 22.618], [1.819, 3.867, 16.293], [10.465, 1.11, 17.433], [8.87, 2.007, 15.855], [9.078, 5.588, 13.188], [5.78, 4.248, 12.231], [3.061, 4.973, 16.932], [0.305, 9.713, 19.21], [1.077, 4.623, 14.923], [6.202, 4.671, 19.953], [5.804, 5.849, 14.491], [10.466, 7.602, 17.039], [5.256, 8.364, 17.366], [9.15, 9.867, 16.235], [3.799, 3.886, 14.438], [9.361, 5.63, 15.77], [2.715, 7.61, 16.737], [6.326, 1.7, 12.341], [5.432, 4.208, 14.062], [3.016, 9.204, 18.738], [7.884, 0.924, 13.945], [4.513, 0.925, 18.196], [7.464, 7.676, 13.587], [0.845, 6.044, 18.865]]}, "structure_after_r2SCAN": {"cell_angstrom": [10.5, 10.5, 30.0], "elements": "O O O O Si O O Si Si Si O O Si O O O O Si Si O O O O O Si Si O Si O O O O O Si Si Si O Si Si Si Si O O O O O O Si O O O O O O O O O O Si Si Si O O Si O O Si O O O Si O O O O O Hf O O Hf O O O O Hf O O O O O O O Hf O Hf O Hf O O Hf O O Hf Hf Hf Hf O Hf Hf O O Hf O O Hf O O O O O O Hf Hf O Hf O O O O O Hf Hf Hf O O Hf O Hf O O Hf O O O Mo Nd O O O O O O O O O O O O Nd Nd O Mo O Nd Nd Nd O", "tags": "10110100000110001001000101100101011111111000110110010101111011101001000121111222212212211111221112221112111221121212212121112112121222221221122211111111111111111111111", "positions_angstrom": [[3.1, 8.006, 8.871], [8.428, 9.501, 7.518], [1.118, 2.616, 9.786], [1.135, 6.546, 12.641], [6.46, 1.243, 6.041], [8.765, 9.412, 12.231], [7.334, 5.438, 5.758], [0.918, 10.482, 6.556], [5.293, 10.36, 8.286], [8.407, 6.592, 6.217], [3.147, 2.494, 6.124], [0.66, 3.874, 12.187], [7.756, 9.555, 11.002], [2.041, 4.934, 6.095], [6.105, 4.55, 8.008], [6.341, 0.931, 7.634], [5.127, 10.303, 9.865], [0.314, 2.493, 8.368], [7.405, 8.448, 8.213], [2.066, 10.174, 10.094], [0.814, 1.424, 7.278], [8.409, 8.034, 5.386], [5.873, 8.886, 7.825], [4.751, 5.663, 9.737], [0.693, 5.272, 6.962], [4.87, 9.441, 11.215], [6.346, 9.276, 11.861], [3.574, 0.929, 6.17], [9.287, 2.164, 8.761], [5.054, 2.93, 10.101], [3.861, 0.274, 7.645], [3.83, 10.319, 12.074], [2.281, 0.068, 5.657], [1.738, 8.931, 9.096], [1.494, 7.88, 13.47], [10.786, 8.946, 15.842], [10.638, 8.178, 14.388], [0.916, 6.435, 9.785], [8.586, 1.897, 10.18], [10.54, 5.41, 12.238], [2.246, 10.394, 11.705], [7.872, 6.982, 7.709], [10.147, 10.115, 5.607], [5.003, 0.852, 5.371], [4.352, 7.906, 11.053], [0.65, 8.026, 9.893], [0.218, 3.897, 7.627], [6.189, 2.827, 11.306], [1.658, 1.369, 12.067], [9.927, 5.966, 6.191], [1.153, 6.205, 8.19], [1.63, 9.79, 16.102], [7.592, 0.254, 5.381], [1.565, 9.191, 12.516], [3.555, 4.084, 8.135], [7.562, 3.108, 10.47], [2.732, 7.644, 14.453], [5.777, 3.285, 17.208], [0.705, 2.484, 11.368], [6.264, 4.364, 6.376], [3.698, 6.875, 9.968], [7.882, 0.451, 10.196], [10.265, 5.662, 10.616], [4.898, 4.13, 9.049], [9.672, 1.872, 11.417], [6.743, 2.852, 5.927], [3.355, 4.049, 6.509], [2.367, 6.084, 10.433], [0.94, 9.397, 7.759], [4.732, 4.597, 5.821], [8.635, 9.6, 5.908], [7.66, 8.442, 9.819], [5.171, 9.619, 22.595], [8.846, 2.862, 18.477], [8.636, 8.947, 18.444], [8.27, 7.504, 15.692], [10.569, 4.344, 19.052], [7.94, 0.873, 24.354], [2.642, 9.617, 22.388], [1.4, 2.619, 23.977], [7.94, 7.875, 24.366], [4.283, 6.263, 18.817], [7.94, 4.368, 24.361], [5.496, 4.373, 24.403], [7.747, 2.834, 16.697], [5.496, 7.867, 24.406], [5.175, 2.621, 22.59], [9.222, 7.906, 20.749], [8.673, 0.863, 20.657], [9.153, 4.306, 20.753], [1.387, 4.493, 20.544], [7.116, 9.616, 14.642], [6.645, 2.62, 23.983], [10.418, 9.619, 22.598], [5.046, 4.236, 18.772], [6.084, 9.979, 19.543], [7.82, 2.686, 20.218], [5.498, 0.872, 24.406], [7.891, 6.128, 22.405], [6.643, 9.619, 23.986], [9.33, 6.06, 18.774], [3.862, 7.968, 20.753], [7.524, 9.204, 16.592], [1.395, 6.12, 23.979], [2.521, 2.729, 20.263], [2.411, 9.544, 20.2], [0.884, 2.386, 19.193], [4.057, 7.869, 22.874], [6.639, 6.12, 23.986], [3.54, 2.875, 18.574], [0.696, 4.092, 17.068], [9.304, 7.871, 22.888], [2.325, 2.196, 16.052], [7.89, 9.621, 22.401], [8.028, 6.1, 20.298], [5.174, 6.122, 22.586], [10.752, 4.373, 24.408], [6.796, 2.96, 14.668], [2.693, 7.873, 24.352], [8.166, 4.672, 16.431], [10.42, 6.123, 22.593], [2.648, 6.149, 20.236], [7.883, 9.522, 20.216], [3.331, 0.854, 20.607], [4.06, 4.371, 22.871], [6.738, 7.618, 20.243], [3.913, 4.374, 20.693], [2.646, 2.622, 22.388], [5.99, 2.334, 19.684], [2.693, 4.366, 24.346], [5.19, 8.146, 19.123], [4.062, 0.87, 22.872], [9.308, 4.372, 22.886], [10.753, 0.871, 24.406], [10.422, 2.623, 22.594], [1.398, 9.617, 23.978], [1.369, 7.79, 20.52], [9.31, 0.871, 22.883], [2.693, 0.868, 24.342], [7.005, 0.71, 16.968], [10.508, 7.852, 18.982], [2.644, 6.126, 22.393], [10.751, 7.868, 24.41], [7.895, 2.625, 22.4], [2.224, 3.979, 15.974], [10.902, 1.206, 17.127], [9.236, 2.014, 15.582], [9.279, 5.665, 13.223], [5.802, 4.151, 12.232], [3.333, 5.171, 16.692], [0.814, 9.784, 18.999], [1.366, 4.697, 14.654], [6.764, 4.72, 19.731], [6.079, 5.835, 14.405], [10.946, 7.671, 16.879], [5.68, 8.382, 17.17], [9.542, 9.928, 16.097], [4.023, 3.818, 14.546], [9.803, 5.764, 15.664], [3.078, 7.685, 16.633], [6.415, 1.602, 12.272], [5.647, 4.188, 14.063], [3.526, 9.301, 18.516], [8.091, 0.919, 13.808], [5.01, 1.002, 18.099], [7.708, 7.663, 13.569], [1.393, 6.154, 18.659]]}, "notes_on_the_results": {"known_limit": "Where our DFT code holds a lanthanide's 4f shell in the core, it uses pslibrary's PAW files with an added f projector. That projector was set by agreement with VASP, so a repeat in VASP isn't wholly independent. "}, "run_times": ["melt and quench of 2 cells with the learned potential PET-MAD, 64 runs (167 atoms): 3,159 to 6,174 s each on 4 vCPUs (AMD EPYC).", "r²SCAN relaxation in our DFT code, 128 runs (167 atoms): 173 to 892 s each on 16 vCPUs (AMD EPYC, Intel Xeon).", "HSE06 single point in our DFT code, 4 runs (167 atoms): 528 to 905 s each on 16 vCPUs (AMD EPYC)."]}